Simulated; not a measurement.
{"formula": "ZnInGaO4", "space_group": "Cmcm", "property": "point defect", "of": {"defect": "Sm on In's site"}, "method": {"name": "HSE06 supercell at one k-point, with the atoms held where r²SCAN left them after a search in PBEsol, and corrected for its size, with the 4f electrons of Sm held in the core, as many as Sm³⁺ has", "program": "VASP 6.6.1, with our DFT code for the band gap and the permittivities, and pydefect 0.10.1 for the correction", "known_error": "This sort of defect wasn't checked systematically, but donors' levels deeper than 0.1 eV were 0.3 eV from measured ones on average, and anion vacancies' 0.5 eV; any level at which the 4f shell of Sm gains or loses an electron is missing, and so is any charge that needs one."}, "notes": ["Charges from +2 to −2 were calculated, in a supercell of 84 atoms whose images lie 9.8 Å apart. There, at one mean-value k-point, away from Γ, VASP relaxed 15 defect structures with PBEsol, and then, with r²SCAN, the best at each charge that the defect held. A relaxation stops, often at its first step in the second functional, once it is predicted to gain under 4 meV more in the first or 8 meV in the second, and that gain is counted. One that runs out of steps may have up to 50 meV left. The size correction (after Kumagai and Oba) uses a static permittivity of 9 to 23 by axis.", "An electron that might trap itself beside it wasn't sought.", "The remaining notes are on the crystal's structure and ground state.", "The gap of an oxide of Zn, Cd, In or tetravalent Sn in r²SCAN is often half the real one."], "caution": "Some of these results are doubtful; see the notes after them.", "values": {"stable_charges": null, "transition_levels": null}, "structure": {"cell": {"a": 5.797, "b": 8.96, "c": 6.419}, "sites": [["Zn", "4c", 0, 0.3383, 0.25], ["In", "4a", 0, 0, 0], ["Ga", "4c", 0, 0.6536, 0.25], ["O", "8f", 0, 0.2367, 0.5119], ["O", "8g", 0.2389, 0.5086, 0.25]], "relaxed_in": "r²SCAN", "starting_structure": "a calculated one from the Alexandria database"}, "ground_state": {"method": "r²SCAN", "program": "our DFT code", "energy_above_hull_meV_per_atom": 62, "magnetic_order": "none"}, "notes_on_the_results": {"notes": ["VASP then ran HSE06 on two of the defect's structures and on the perfect cell, with the atoms held. Those are the states that were stable in r²SCAN or might become so, and the hybrid hasn't tested any other charge. The valence-band top is the perfect cell's highest level, moved by r²SCAN's step from its k-point to the true top, and the gap of 2.7 eV is HSE06's by our DFT code.", "Its levels in HSE06 aren't settled, since the study in r²SCAN, with self-interaction taken out, traps a hole on it, and the hybrid binds it less than that study does, and by under 0.6 eV if at all, on a structure from that study.", "Counting from the valence-band top, the study from r²SCAN's energies, in the same gap, has (+1/0) at 0.59 eV. That study's energy at a charge of +1 isn't plain r²SCAN's, whose self-interaction tends to spread a carrier. The trapped hole's energy is taken from its orbital, as calculated in the same structure without that carrier. Not all of that study's levels are settled.", "These further numbers aren't settled. By HSE06's own states, at +1 and 0, (+1/0) lies 0.29 eV above the valence-band top.", "The remaining notes are on the crystal's structure and ground state.", "Another structure of this formula, one from the Materials Project in space group R3m, lies 40 meV per atom below the crystal."]}, "run_times": {"this_property": ["Our DFT code, r²SCAN single point (14 atoms, 60 k-points): 9 s on 4 vCPUs (AMD EPYC).", "Our DFT code, HSE06 single point (14 atoms, 64 k-points): 37 s on 16 vCPUs (AMD EPYC).", "Our DFT code, r²SCAN single point with band energies (14 atoms, 180 k-points, bands at 4 k-points): 11 s on 4 vCPUs (AMD EPYC).", "Our DFT code, r²SCAN DFPT Γ-point phonons, permittivity and Born charges with their ground state (14 atoms, 96 k-points, further k-points of its own for the field's response): 45 s on 16 vCPUs (AMD EPYC).", "pydefect, finite-size charge corrections, 19 runs: 2 to 9 s each on 4 vCPUs (AMD EPYC), summing to 79 s.", "Its runs, timed or not, include those on the perfect crystal, and the semilocal search for the defect's structures."]}}